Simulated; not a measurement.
{"series": "Knocking atoms off bare Al(110), then modified (added Br: 4 in the cell, or 4.4 per nm²), along the normal", "what_changes": "the kicked atoms", "about": "These values are gathered from the members' own records, and the series may have further members that aren't given here. A pair of members is compared in the methods that have both. The methods disagree on it if two put it in opposite orders, each by more than any stated margin, and it's otherwise too close to tell if one is within that margin. Signs are counted likewise. A percentage is null where the mean size is within the margin. Agreement between methods doesn't show that they're right.", "quantities": [{"quantity": "the least kick that takes it off, in eV", "methods_and_checks": ["Molecular dynamics in r²SCAN in VASP, on few k-points, with each threshold found to within 3%. Where surfaces are compared, each has one site, chosen for its few bonds to the host, and beside a foreign atom if any is. It needn't be the easiest site. A group's atoms all get the same velocity, and the threshold for a recoil of just one of them could be quite different. A sample was searched again in other functionals. Three thresholds in r²SCAN were checked against electron-beam damage. A threshold's largest part is the energy to free an atom, which was checked by 24 elements' cohesive energies, without zero-point or spin–orbit terms. In r²SCAN those are a mean of 0.36 eV (6%) off, and the differences between elements 0.51 eV (25%), of which 94% have the right sign. The three thresholds meet the marks that were set beforehand, but those differences miss theirs, of 20%, so a comparison between elemental solids is rough."], "members": [{"member": "AlBr from atom 58, with 8 bonds to Al", "r²SCAN": 2.82}, {"member": "AlBr from atom 59, with 7 bonds to Al", "r²SCAN": 3.07}, {"member": "Br from atom 65, with 1 bond to Al", "note": "BrAl leaves.", "r²SCAN": 3.77}]}, {"quantity": "the frozen removal energy, in eV", "methods_and_checks": ["In VASP, on few k-points. The energy to take the kicked atoms far away with every atom frozen, theirs and the slab's, as single points on the r²SCAN structure. The slab and the free atoms are each neutral, and each the lowest that a few starting spins led to. The other methods start from r²SCAN's electronic states, and only rVV10 has long-range dispersion. Nothing relaxes, so it's more than a desorption energy. It can't be measured."], "members": [{"member": "AlBr from atom 58, with 8 bonds to Al", "r²SCAN": 2.65, "r²SCAN+rVV10": 2.96, "PBEsol": 2.76, "RPBE": 1.84}, {"member": "AlBr from atom 59, with 7 bonds to Al", "r²SCAN": 2.52, "r²SCAN+rVV10": 2.81, "PBEsol": 2.58, "RPBE": 1.81}, {"member": "Br from atom 65, with 1 bond to Al", "r²SCAN": 3.29, "r²SCAN+rVV10": 3.42, "PBEsol": 3.37, "RPBE": 2.88}], "agreement": {"margin": 0.1, "all methods": {"on_each_member's_sign": {"agree": 3, "disagree": 0}, "on_each_pair's_order": {"agree": 2, "disagree": 0, "too_close_to_tell": 1}}, "r²SCAN+rVV10 against r²SCAN": {"on_each_member's_sign": {"agree": 3, "disagree": 0}, "on_each_pair's_order": {"agree": 3, "disagree": 0}, "mean_difference": 0.243, "mean_absolute_difference_as_percent_of_the_mean_size": 8.6, "mean_absolute_difference_in_changes_between_members_as_percent_of_their_mean_size": 23.4}, "PBEsol against r²SCAN": {"on_each_member's_sign": {"agree": 3, "disagree": 0}, "on_each_pair's_order": {"agree": 3, "disagree": 0}, "mean_difference": 0.0833, "mean_absolute_difference_as_percent_of_the_mean_size": 3.0, "mean_absolute_difference_in_changes_between_members_as_percent_of_their_mean_size": 6.5}, "RPBE against r²SCAN": {"on_each_member's_sign": {"agree": 3, "disagree": 0}, "on_each_pair's_order": {"agree": 2, "disagree": 0, "too_close_to_tell": 1}, "mean_difference": -0.643, "mean_absolute_difference_as_percent_of_the_mean_size": 22.8, "mean_absolute_difference_in_changes_between_members_as_percent_of_their_mean_size": 51.9}}}]}